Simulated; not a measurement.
{"material": "amorphous Lu₀.₇Hf₀.₃O₁.₆₅ on Si", "family": "amorphous insulators on silicon, germanium and other cubic channels", "design": {"channel": "Si", "host": "Lu", "guest": "Hf", "share": 0.3, "nitrogen": 0}, "what": "one periodic stack of amorphous Lu₀.₇Hf₀.₃O₁.₆₅ and Si(001), with two interfaces", "formula": "Hf12Lu28O82Si88", "method": "A stack is periodic, with two abrupt interfaces on Si(001), and has no native oxide, interlayer, hydrogen or fixed charge. The insulator has just enough extra anions to take the electrons of the faces' cut bonds. The insulator was melted and quenched between the faces by the learned potential PET-MAD, with every mass set to 25 u, under restraints that keep the channel whole, its back bonds free of anions, the anions apart and the film unpolarised. Then r²SCAN relaxed it for up to about eight steps at one k-point, with the channel's inner planes held, and lined up the two sides by the potentials at their atoms. The insulator's edges are medians over 6 cells of the glass alone, which PET-MAD quenched and r²SCAN relaxed. They are from PBE0 with 1/ε∞ of exact exchange, in one snapshot of PET-MAD's zero-point and 300 K vibrations. The channel's edges are HSE06's at r²SCAN's lattice, with the valence edge raised as spin–orbit coupling raises r²SCAN's. The code is our DFT code, but for the channel's lattice and spin–orbit shift and the glass's ε∞, which are VASP's.", "check_against_measurements": {"summary": "This method failed its check, against internal photoemission from one group on 12 channels and photoemission from seven groups on silicon. Between channels, a change in the insulator's conduction edge over the channel's valence edge was 0.68 eV off (root mean square), where 0.5 was allowed and predicting no change gives 0.70. A change of insulator was 0.69 eV off for electrons, against 0.64, and 0.87 for holes, against 0.92. Without silica, both were about twice as far off as predicting no change. Against internal photoemission, the conduction edges of insulators other than silica lay 0.5 eV too low on silicon, on average, and 0.5 eV too high on germanium. Barriers for holes were 0.7 eV too high on average, and Al₂O₃'s and HfO₂'s on silicon 0.9 to 2.3 eV too high. Nine of the alloy channels weren't compared, SiGe among them. The channel's gap, which the barrier for electrons subtracts, is unchecked, as are the density, the permittivity and the bonds.", "properties": {}}, "caveats": ["The potential feels no long-range field, and it sets where the ions near the interface end up, and so the interface's dipole. Melting eight pairs again in r²SCAN moved their mean barriers by up to 0.7 eV, and the standard errors leave that out.", "A stack has a gap if r²SCAN gives it over 0.3 eV at its one k-point. The others are averaged in, and the mean is unsound if they are the majority.", "By our own rule, a cell is partly crystallised if its cations' strongest Bragg peak is over half a perfect crystal's. Glassy ones have 0.15 to 0.4 of it, and some lie between.", "The hybrid's gaps of these glasses can miss those of real films by about 2 eV either way. Silica's is 9.9 eV against a measured 8.9 (Afanas'ev and Stesmans, 2000)."], "against_photoemission": "This very pair wasn't compared. In the check's Lu₂O₃ on Si, the insulator's conduction edge over the channel's valence edge is 0.32 eV below one group's measured value, and the barrier for holes is 0.57 eV above what follows from that group's gap of the insulator. This design may miss by another amount.", "this_stack": {"electron_barrier_ev": 1.53, "hole_barrier_ev": 3.146, "r2scan_gap_at_one_k_point_ev": 1.169}, "mean_of_all_stacks": {"electron_barrier_ev": 1.542, "hole_barrier_ev": 3.132, "percent_with_a_gap": 100.0}, "partly_crystallised": false, "strongest_bragg_peak_of_the_cations": 0.314, "mean_atom_of_the_channel_faces": {"bonds_to_insulator_anions": 2.0, "bonds_to_insulator_cations": 0.0, "bonds_along_the_face": 0.0, "share_with_under_four_bonds": 0.0}, "largest_force_left_ev_angstrom": 0.209, "quench_ps": 13.8, "structure_from_learned_potential": {"lattice_angstrom": [[10.88, 0.0, 0.0], [0.0, 10.88, 0.0], [0.0, 0.0, 29.233]], "sites_fractional": [["Si", 0.9959, 0.0294, 0.4664], ["Si", 0.2327, 0.2257, 0.4711], ["Si", 0.9744, 0.4955, 0.4649], ["Si", 0.2886, 0.7781, 0.4579], ["Si", 0.4918, 0.9882, 0.4705], ["Si", 0.7716, 0.2855, 0.4655], ["Si", 0.5315, 0.5319, 0.4667], ["Si", 0.751, 0.7422, 0.4637], ["Si", 0.1312, 0.3819, 0.4254], ["Si", 0.3781, 0.1263, 0.4227], ["Si", 0.1215, 0.8828, 0.4226], ["Si", 0.3932, 0.6338, 0.4152], ["Si", 0.6261, 0.3829, 0.4193], ["Si", 0.8729, 0.1414, 0.4172], ["Si", 0.6329, 0.8848, 0.4216], ["Si", 0.8782, 0.63, 0.4142], ["Si", 0.0087, 0.259, 0.3731], ["Si", 0.2506, 0.0027, 0.374], ["Si", 0.0071, 0.7562, 0.3721], ["Si", 0.2546, 0.5031, 0.3748], ["Si", 0.5008, 0.252, 0.3745], ["Si", 0.7534, 0.0067, 0.3729], ["Si", 0.5131, 0.7601, 0.3706], ["Si", 0.7497, 0.5025, 0.3707], ["Si", 0.125, 0.125, 0.3256], ["Si", 0.375, 0.375, 0.3256], ["Si", 0.125, 0.625, 0.3256], ["Si", 0.375, 0.875, 0.3256], ["Si", 0.625, 0.125, 0.3256], ["Si", 0.875, 0.375, 0.3256], ["Si", 0.625, 0.625, 0.3256], ["Si", 0.875, 0.875, 0.3256], ["Si", 0.0, 0.0, 0.2791], ["Si", 0.25, 0.25, 0.2791], ["Si", 0.0, 0.5, 0.2791], ["Si", 0.25, 0.75, 0.2791], ["Si", 0.5, 0.0, 0.2791], ["Si", 0.75, 0.25, 0.2791], ["Si", 0.5, 0.5, 0.2791], ["Si", 0.75, 0.75, 0.2791], ["Si", 0.125, 0.375, 0.2326], ["Si", 0.375, 0.125, 0.2326], ["Si", 0.125, 0.875, 0.2326], ["Si", 0.375, 0.625, 0.2326], ["Si", 0.625, 0.375, 0.2326], ["Si", 0.875, 0.125, 0.2326], ["Si", 0.625, 0.875, 0.2326], ["Si", 0.875, 0.625, 0.2326], ["Si", 0.0, 0.25, 0.1861], ["Si", 0.25, 0.0, 0.1861], ["Si", 0.0, 0.75, 0.1861], ["Si", 0.25, 0.5, 0.1861], ["Si", 0.5, 0.25, 0.1861], ["Si", 0.75, 0.0, 0.1861], ["Si", 0.5, 0.75, 0.1861], ["Si", 0.75, 0.5, 0.1861], ["Si", 0.125, 0.125, 0.1396], ["Si", 0.375, 0.375, 0.1396], ["Si", 0.125, 0.625, 0.1396], ["Si", 0.375, 0.875, 0.1396], ["Si", 0.625, 0.125, 0.1396], ["Si", 0.875, 0.375, 0.1396], ["Si", 0.625, 0.625, 0.1396], ["Si", 0.875, 0.875, 0.1396], ["Si", 0.9994, 0.9978, 0.0925], ["Si", 0.2445, 0.2536, 0.0964], ["Si", 0.9947, 0.5018, 0.0931], ["Si", 0.2463, 0.7501, 0.0917], ["Si", 0.5, 0.9983, 0.0927], ["Si", 0.7494, 0.2492, 0.0904], ["Si", 0.5001, 0.4971, 0.0921], ["Si", 0.7423, 0.755, 0.0932], ["Si", 0.1147, 0.3683, 0.0492], ["Si", 0.3662, 0.1257, 0.0528], ["Si", 0.1146, 0.8667, 0.0437], ["Si", 0.3656, 0.6177, 0.0466], ["Si", 0.6185, 0.3676, 0.0427], ["Si", 0.8745, 0.1183, 0.0446], ["Si", 0.6164, 0.8731, 0.0427], ["Si", 0.8563, 0.6183, 0.0488], ["Si", 0.0178, 0.2269, 0.9991], ["Si", 0.2298, 0.0194, 0.0063], ["Si", 0.9597, 0.753, 0.0013], ["Si", 0.2549, 0.4692, 0.003], ["Si", 0.4631, 0.2586, 0.0018], ["Si", 0.7641, 0.9798, 0.9977], ["Si", 0.5055, 0.7204, 0.9999], ["Si", 0.7192, 0.5154, 0.9967], ["Hf", 0.5958, 0.6768, 0.7667], ["Lu", 0.6878, 0.4426, 0.866], ["O", 0.3073, 0.1266, 0.6604], ["O", 0.8312, 0.5213, 0.6829], ["Hf", 0.2688, 0.4593, 0.8892], ["Lu", 0.7623, 0.4353, 0.7418], ["O", 0.2896, 0.0112, 0.5767], ["O", 0.9568, 0.484, 0.6093], ["O", 0.6011, 0.0744, 0.8506], ["Lu", 0.7026, 0.6124, 0.5527], ["O", 0.8758, 0.4687, 0.8596], ["Lu", 0.4714, 0.2262, 0.8872], ["O", 0.039, 0.7338, 0.6065], ["O", 0.1877, 0.5001, 0.9543], ["O", 0.084, 0.317, 0.6871], ["O", 0.3973, 0.6983, 0.7616], ["O", 0.7747, 0.6195, 0.7751], ["O", 0.3643, 0.3708, 0.9923], ["Lu", 0.141, 0.419, 0.6217], ["O", 0.9343, 0.0205, 0.5177], ["Hf", 0.2629, 0.6858, 0.8127], ["O", 0.8299, 0.2221, 0.6083], ["O", 0.3568, 0.3958, 0.6203], ["O", 0.6457, 0.7671, 0.71], ["O", 0.7573, 0.9808, 0.6101], ["O", 0.1151, 0.1246, 0.4782], ["O", 0.1611, 0.2951, 0.7823], ["O", 0.6606, 0.4693, 0.6052], ["O", 0.316, 0.5019, 0.8224], ["Lu", 0.2844, 0.829, 0.9114], ["O", 0.0506, 0.0106, 0.6198], ["O", 0.7056, 0.6897, 0.8932], ["O", 0.1156, 0.9194, 0.9032], ["O", 0.5555, 0.5652, 0.8231], ["O", 0.5519, 0.7162, 0.5696], ["Hf", 0.7527, 0.114, 0.8855], ["O", 0.6689, 0.2733, 0.897], ["O", 0.5465, 0.2204, 0.6119], ["O", 0.0956, 0.4173, 0.8705], ["O", 0.8619, 0.952, 0.8808], ["Lu", 0.9776, 0.4729, 0.9262], ["O", 0.3214, 0.4531, 0.7304], ["O", 0.098, 0.8673, 0.5437], ["Lu", 0.1944, 0.1076, 0.9085], ["O", 0.799, 0.7731, 0.516], ["O", 0.2844, 0.2768, 0.897], ["Lu", 0.8972, 0.8747, 0.5726], ["O", 0.7199, 0.3044, 0.6865], ["O", 0.8585, 0.8605, 0.9804], ["O", 0.2991, 0.7416, 0.5837], ["O", 0.9637, 0.7415, 0.8576], ["Lu", 0.9974, 0.2922, 0.8254], ["Hf", 0.0277, 0.931, 0.8423], ["Hf", 0.8103, 0.3917, 0.6305], ["O", 0.7119, 0.2305, 0.5104], ["O", 0.463, 0.6048, 0.6499], ["Hf", 0.9413, 0.6486, 0.6557], ["O", 0.095, 0.1104, 0.8423], ["O", 0.275, 0.2355, 0.5236], ["O", 0.2977, 0.9811, 0.9595], ["O", 0.9996, 0.5829, 0.5087], ["Lu", 0.1167, 0.0843, 0.554], ["O", 0.1758, 0.8554, 0.8049], ["O", 0.445, 0.0376, 0.7651], ["Lu", 0.7796, 0.8797, 0.7449], ["O", 0.6515, 0.3544, 0.7975], ["O", 0.4351, 0.2591, 0.8056], ["Lu", 0.3563, 0.2054, 0.594], ["O", 0.1993, 0.0559, 0.7318], ["O", 0.9535, 0.421, 0.7694], ["O", 0.1247, 0.6086, 0.7751], ["O", 0.9679, 0.0624, 0.7006], ["O", 0.2399, 0.8306, 0.6887], ["O", 0.1279, 0.1239, 0.9852], ["Lu", 0.5276, 0.4017, 0.6564], ["Hf", 0.4537, 0.4332, 0.7837], ["O", 0.9316, 0.786, 0.701], ["Lu", 0.7994, 0.1056, 0.6676], ["Hf", 0.1254, 0.6774, 0.5438], ["Lu", 0.1859, 0.8689, 0.6169], ["O", 0.2559, 0.6801, 0.497], ["O", 0.5402, 0.02, 0.5226], ["Lu", 0.38, 0.9816, 0.6974], ["O", 0.2302, 0.6531, 0.8817], ["O", 0.4416, 0.7537, 0.9506], ["Hf", 0.8524, 0.7817, 0.9075], ["O", 0.386, 0.8785, 0.484], ["O", 0.8308, 0.1802, 0.8295], ["Lu", 0.3938, 0.567, 0.5764], ["O", 0.4757, 0.9004, 0.638], ["O", 0.7064, 0.0545, 0.7304], ["O", 0.4998, 0.4992, 0.5191], ["O", 0.6375, 0.8362, 0.7976], ["Lu", 0.676, 0.1323, 0.5688], ["O", 0.972, 0.6812, 0.9514], ["O", 0.651, 0.6291, 0.4776], ["Lu", 0.6275, 0.1632, 0.7833], ["Lu", 0.3137, 0.6387, 0.6954], ["Lu", 0.4829, 0.9362, 0.8242], ["Lu", 0.6047, 0.754, 0.641], ["Lu", 0.943, 0.5962, 0.809], ["O", 0.7935, 0.7078, 0.6115], ["Lu", 0.4348, 0.8815, 0.5646], ["O", 0.9809, 0.2847, 0.9502], ["O", 0.784, 0.479, 0.9492], ["O", 0.5664, 0.4987, 0.7304], ["Lu", 0.0765, 0.8991, 0.7323], ["O", 0.4072, 0.7802, 0.8548], ["O", 0.4873, 0.1844, 0.9562], ["Hf", 0.1304, 0.4327, 0.7386], ["O", 0.9379, 0.9132, 0.7836], ["O", 0.1439, 0.2287, 0.6046], ["O", 0.2039, 0.5262, 0.568], ["O", 0.4677, 0.4572, 0.8975], ["Hf", 0.1186, 0.1416, 0.6695], ["O", 0.7264, 0.043, 0.9506], ["O", 0.8715, 0.3929, 0.4817], ["O", 0.611, 0.6187, 0.9839], ["Lu", 0.5175, 0.6492, 0.892], ["O", 0.3455, 0.0471, 0.8636], ["O", 0.1263, 0.5641, 0.6794], ["Lu", 0.2695, 0.136, 0.7947]]}, "structure_after_r2scan": {"lattice_angstrom": [[10.88, 0.0, 0.0], [0.0, 10.88, 0.0], [0.0, 0.0, 29.233]], "sites_fractional": [["Si", 0.9989, 0.0294, 0.4648], ["Si", 0.2366, 0.2225, 0.4698], ["Si", 0.9727, 0.4941, 0.4652], ["Si", 0.2858, 0.7777, 0.4554], ["Si", 0.4915, 0.9814, 0.469], ["Si", 0.7693, 0.2853, 0.4628], ["Si", 0.5315, 0.5315, 0.4642], ["Si", 0.7506, 0.7387, 0.4623], ["Si", 0.1328, 0.3821, 0.4267], ["Si", 0.3798, 0.124, 0.4219], ["Si", 0.1213, 0.8846, 0.4215], ["Si", 0.3935, 0.6347, 0.4138], ["Si", 0.6245, 0.3831, 0.4175], ["Si", 0.8733, 0.141, 0.4167], ["Si", 0.6338, 0.8825, 0.4207], ["Si", 0.8802, 0.6288, 0.4138], ["Si", 0.01, 0.2594, 0.3732], ["Si", 0.2511, 0.0029, 0.3731], ["Si", 0.0074, 0.7561, 0.3716], ["Si", 0.2544, 0.5029, 0.3745], ["Si", 0.5007, 0.2508, 0.3733], ["Si", 0.7541, 0.0064, 0.3723], ["Si", 0.5138, 0.7599, 0.3696], ["Si", 0.7504, 0.5029, 0.3701], ["Si", 0.125, 0.125, 0.3256], ["Si", 0.375, 0.375, 0.3256], ["Si", 0.125, 0.625, 0.3256], ["Si", 0.375, 0.875, 0.3256], ["Si", 0.625, 0.125, 0.3256], ["Si", 0.875, 0.375, 0.3256], ["Si", 0.625, 0.625, 0.3256], ["Si", 0.875, 0.875, 0.3256], ["Si", 0.0, 0.0, 0.2791], ["Si", 0.25, 0.25, 0.2791], ["Si", 0.0, 0.5, 0.2791], ["Si", 0.25, 0.75, 0.2791], ["Si", 0.5, 0.0, 0.2791], ["Si", 0.75, 0.25, 0.2791], ["Si", 0.5, 0.5, 0.2791], ["Si", 0.75, 0.75, 0.2791], ["Si", 0.125, 0.375, 0.2326], ["Si", 0.375, 0.125, 0.2326], ["Si", 0.125, 0.875, 0.2326], ["Si", 0.375, 0.625, 0.2326], ["Si", 0.625, 0.375, 0.2326], ["Si", 0.875, 0.125, 0.2326], ["Si", 0.625, 0.875, 0.2326], ["Si", 0.875, 0.625, 0.2326], ["Si", 0.0, 0.25, 0.1861], ["Si", 0.25, 0.0, 0.1861], ["Si", 0.0, 0.75, 0.1861], ["Si", 0.25, 0.5, 0.1861], ["Si", 0.5, 0.25, 0.1861], ["Si", 0.75, 0.0, 0.1861], ["Si", 0.5, 0.75, 0.1861], ["Si", 0.75, 0.5, 0.1861], ["Si", 0.125, 0.125, 0.1396], ["Si", 0.375, 0.375, 0.1396], ["Si", 0.125, 0.625, 0.1396], ["Si", 0.375, 0.875, 0.1396], ["Si", 0.625, 0.125, 0.1396], ["Si", 0.875, 0.375, 0.1396], ["Si", 0.625, 0.625, 0.1396], ["Si", 0.875, 0.875, 0.1396], ["Si", 0.9986, 0.9983, 0.0923], ["Si", 0.2467, 0.252, 0.0959], ["Si", 0.9954, 0.5013, 0.0934], ["Si", 0.2475, 0.7492, 0.092], ["Si", 0.5021, 0.996, 0.0923], ["Si", 0.7503, 0.2471, 0.0899], ["Si", 0.5001, 0.4937, 0.0927], ["Si", 0.7425, 0.7565, 0.0934], ["Si", 0.1163, 0.3685, 0.049], ["Si", 0.3653, 0.1191, 0.0522], ["Si", 0.1112, 0.8628, 0.0441], ["Si", 0.3694, 0.6172, 0.0474], ["Si", 0.6103, 0.3583, 0.043], ["Si", 0.8795, 0.1203, 0.0423], ["Si", 0.6181, 0.8713, 0.0406], ["Si", 0.8566, 0.6193, 0.0499], ["Si", 0.0325, 0.2233, 0.997], ["Si", 0.2322, 0.0072, 0.0065], ["Si", 0.9544, 0.7551, 0.0005], ["Si", 0.2541, 0.4749, 0.0036], ["Si", 0.4486, 0.2537, 0.999], ["Si", 0.7658, 0.9819, 0.9965], ["Si", 0.5144, 0.7082, 0.9992], ["Si", 0.7207, 0.5052, 0.0028], ["Hf", 0.6222, 0.6402, 0.7672], ["Lu", 0.7365, 0.3931, 0.8496], ["O", 0.3283, 0.1119, 0.6588], ["O", 0.8616, 0.4993, 0.6813], ["Hf", 0.2557, 0.4663, 0.8886], ["Lu", 0.7944, 0.4049, 0.7388], ["O", 0.3065, 0.9975, 0.5749], ["O", 0.9735, 0.4736, 0.6047], ["O", 0.6609, 0.0507, 0.8357], ["Lu", 0.7264, 0.6028, 0.5513], ["O", 0.8479, 0.5373, 0.8765], ["Lu", 0.4596, 0.2529, 0.8835], ["O", 0.0549, 0.7246, 0.6063], ["O", 0.1911, 0.5163, 0.9545], ["O", 0.0926, 0.3062, 0.685], ["O", 0.4182, 0.6606, 0.7611], ["O", 0.7927, 0.5735, 0.7803], ["O", 0.3565, 0.371, 0.9917], ["Lu", 0.1566, 0.4072, 0.6195], ["O", 0.9418, 0.0142, 0.5165], ["Hf", 0.2734, 0.6806, 0.8091], ["O", 0.8469, 0.2096, 0.6025], ["O", 0.373, 0.3828, 0.6187], ["O", 0.6766, 0.7231, 0.7096], ["O", 0.7699, 0.9687, 0.6061], ["O", 0.1174, 0.1241, 0.4769], ["O", 0.1956, 0.2858, 0.7785], ["O", 0.6801, 0.4595, 0.6032], ["O", 0.319, 0.4947, 0.8222], ["Lu", 0.2849, 0.7915, 0.9158], ["O", 0.0698, 0.9992, 0.6192], ["O", 0.6827, 0.7615, 0.8935], ["O", 0.1436, 0.9114, 0.8975], ["O", 0.574, 0.5214, 0.8247], ["O", 0.5699, 0.7006, 0.5693], ["Hf", 0.7669, 0.1146, 0.8863], ["O", 0.6503, 0.262, 0.8901], ["O", 0.563, 0.2083, 0.6089], ["O", 0.0713, 0.4509, 0.8665], ["O", 0.8859, 0.9602, 0.8824], ["Lu", 0.9695, 0.4802, 0.9315], ["O", 0.3265, 0.4419, 0.7249], ["O", 0.1079, 0.8579, 0.5424], ["Lu", 0.2296, 0.0876, 0.9077], ["O", 0.8039, 0.7701, 0.5139], ["O", 0.2488, 0.2798, 0.8815], ["Lu", 0.9098, 0.8637, 0.5704], ["O", 0.739, 0.2858, 0.6809], ["O", 0.8579, 0.8632, 0.978], ["O", 0.3133, 0.7302, 0.578], ["O", 0.9624, 0.7513, 0.8506], ["Lu", 0.0578, 0.2788, 0.833], ["Hf", 0.0414, 0.9225, 0.8393], ["Hf", 0.8308, 0.3775, 0.6266], ["O", 0.7087, 0.2268, 0.507], ["O", 0.479, 0.5905, 0.6497], ["Hf", 0.9588, 0.6377, 0.6553], ["O", 0.1269, 0.0924, 0.8385], ["O", 0.284, 0.222, 0.5222], ["O", 0.3026, 0.9539, 0.9618], ["O", 0.9944, 0.5769, 0.5108], ["Lu", 0.1317, 0.0707, 0.5522], ["O", 0.1842, 0.846, 0.7983], ["O", 0.4569, 0.0043, 0.7681], ["Lu", 0.7897, 0.8624, 0.7443], ["O", 0.7096, 0.296, 0.7883], ["O", 0.4544, 0.252, 0.7982], ["Lu", 0.3724, 0.1918, 0.5918], ["O", 0.2157, 0.0449, 0.7291], ["O", 0.9755, 0.3973, 0.7759], ["O", 0.1378, 0.5977, 0.772], ["O", 0.982, 0.057, 0.6976], ["O", 0.2538, 0.8174, 0.6877], ["O", 0.1408, 0.1171, 0.9824], ["Lu", 0.5473, 0.3876, 0.654], ["Hf", 0.4431, 0.4268, 0.7787], ["O", 0.9439, 0.7737, 0.7012], ["Lu", 0.8144, 0.092, 0.6632], ["Hf", 0.1334, 0.6639, 0.5432], ["Lu", 0.2034, 0.8566, 0.6153], ["O", 0.2389, 0.6729, 0.4896], ["O", 0.5476, 0.0095, 0.5205], ["Lu", 0.3935, 0.9639, 0.697], ["O", 0.2097, 0.6508, 0.8738], ["O", 0.4474, 0.7278, 0.9497], ["Hf", 0.8542, 0.7844, 0.9035], ["O", 0.3871, 0.8705, 0.4832], ["O", 0.8782, 0.2387, 0.8596], ["Lu", 0.4088, 0.5538, 0.5755], ["O", 0.4881, 0.8794, 0.6386], ["O", 0.706, 0.0246, 0.7205], ["O", 0.493, 0.4886, 0.5147], ["O", 0.6503, 0.8057, 0.7942], ["Lu", 0.6908, 0.1219, 0.5648], ["O", 0.9725, 0.6855, 0.9505], ["O", 0.653, 0.6243, 0.4772], ["Lu", 0.6197, 0.1359, 0.772], ["Lu", 0.3261, 0.6258, 0.6937], ["Lu", 0.5181, 0.9148, 0.8318], ["Lu", 0.6211, 0.7362, 0.6412], ["Lu", 0.9672, 0.5766, 0.8181], ["O", 0.8116, 0.6971, 0.6101], ["Lu", 0.4529, 0.8674, 0.5638], ["O", 0.0043, 0.2885, 0.9491], ["O", 0.7967, 0.4496, 0.9614], ["O", 0.5833, 0.4644, 0.7307], ["Lu", 0.0856, 0.8935, 0.7307], ["O", 0.4157, 0.7583, 0.8573], ["O", 0.4463, 0.1855, 0.9499], ["Hf", 0.1369, 0.4202, 0.7372], ["O", 0.946, 0.9288, 0.7807], ["O", 0.1621, 0.2161, 0.6036], ["O", 0.2184, 0.5142, 0.5651], ["O", 0.4369, 0.4533, 0.9023], ["Hf", 0.1363, 0.1312, 0.6681], ["O", 0.7264, 0.0502, 0.9498], ["O", 0.8672, 0.3929, 0.4807], ["O", 0.6205, 0.6078, 0.9811], ["Lu", 0.5423, 0.6263, 0.8928], ["O", 0.3848, 0.0578, 0.862], ["O", 0.1381, 0.5529, 0.6765], ["Lu", 0.2918, 0.1163, 0.7931]]}, "definitions": "The barrier for holes is the channel's valence edge less the insulator's, and that for electrons is the insulator's conduction edge less the channel's. By our own rule, the glass's valence edge passes over one filled level for every 20 anions, which in oxides usually puts it 0.2 to 0.7 eV under the highest, and with nitrogen can put it further. Its conduction edge passes over up to as many empty levels that are spread over fewer than ten atoms.", "run_times": ["r²SCAN and HSE06 on the channel's crystal in our DFT code (8 atoms): 26 s on 16 vCPUs (Intel Xeon).", "melt, quench and vibrations of the glass with PET-MAD, 6 runs (98 atoms): 1,496 to 2,487 s each on 4 vCPUs (AMD EPYC, Intel Xeon).", "r²SCAN relaxation of the glass in our DFT code, 6 runs (98 atoms): 164 to 827 s each on 16 vCPUs (AMD EPYC, Intel Xeon).", "levels of the glass in our DFT code, once with HSE06 and twice with dielectric-dependent PBE0, 6 runs (98 atoms): 479 to 1,295 s each on 16 vCPUs (AMD EPYC, Intel Xeon).", "melt and quench of the insulator on the channel with PET-MAD, 10 runs (210 atoms): 460 to 1,315 s each on 16 vCPUs (AMD EPYC, Intel Xeon).", "r²SCAN relaxation of the stack in our DFT code, 10 runs (210 atoms): 131 to 316 s each on 16 vCPUs (AMD EPYC, Intel Xeon)."]}